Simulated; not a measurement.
{"formula": "Ba3V2O8", "space_group": "R-3m", "property": "point defect", "of": {"defect": "C on O's site", "site": ["O", "6c", 0, 0, 0.3276]}, "method": {"name": "HSE06 supercell at one k-point, with the atoms held where r²SCAN left them after a search in PBEsol, and corrected for its size", "program": "VASP 6.6.1, with our DFT code for the band gap and the permittivities, and pydefect 0.10.1 for the correction", "known_error": "Only two deep acceptors' levels were checked, which were 0.06 and 0.13 eV deeper than measured."}, "notes": ["The remaining notes are on the crystal's structure and ground state.", "In our tests on thirteen oxides of pentavalent V, the gap in r²SCAN was from 13% narrower than the measured one to 30% wider, and more often wider."], "caution": "Some of these results are doubtful; see the notes after them.", "structure": {"cell": {"a": 5.79, "c": 21.344}, "sites": [["Ba", "3a", 0, 0, 0], ["Ba", "6c", 0, 0, 0.2051], ["V", "6c", 0, 0, 0.4072], ["O", "6c", 0, 0, 0.3276], ["O", "18h", 0.161, 0.839, 0.5657]], "relaxed_in": "r²SCAN", "starting_structure": "a measured one from the Crystallography Open Database"}, "values": {"host_band_gap_eV": 5.38, "stable_charges": null, "transition_levels": [{"charges": "+4/+3", "above_valence_band_eV": 1.6, "below_conduction_band_eV": 3.79}, {"charges": "+3/+1", "above_valence_band_eV": null, "below_conduction_band_eV": null}, {"charges": "+1/0", "above_valence_band_eV": 3.55, "below_conduction_band_eV": 1.84}, {"charges": "0/-1", "above_valence_band_eV": 3.63, "below_conduction_band_eV": 1.75}, {"charges": "-1/-2", "above_valence_band_eV": 3.9, "below_conduction_band_eV": 1.49}]}, "ground_state": {"method": "r²SCAN", "program": "our DFT code", "energy_above_hull_meV_per_atom": 0, "magnetic_order": "none"}, "notes_on_the_results": {"notes": ["Charges from +4 to −2 were calculated, in a supercell of 52 atoms whose images lie 9.8 Å apart. There, at one mean-value k-point, away from Γ, VASP relaxed 22 defect structures with PBEsol, and then, with r²SCAN, the best at each charge that the defect held. A relaxation stops, often at its first step in the second functional, once it is predicted to gain under 4 meV more in the first or 8 meV in the second, and that gain is counted. One that runs out of steps may have up to 50 meV left. The size correction (after Kumagai and Oba) uses a static permittivity of 10 to 24 by axis. Of two sites it is on the one that is lowest at a charge of −2, by 0.32 eV in PBEsol. Its other charges were started only there, and on another site its levels may differ.", "VASP then ran HSE06 on seven of the defect's structures and on the perfect cell, with the atoms held. Those are the states that were stable in r²SCAN or might become so, and the hybrid hasn't tested any other charge. The valence-band top is the perfect cell's highest level, moved by r²SCAN's step from its k-point to the true top, and the gap of 5.4 eV is HSE06's by our DFT code.", "The study in r²SCAN has these doubts. The closed shell at a charge of +2 came out unstable beside a stable open one, from whose structure it wasn't started. So a lower form or spin of it may have been missed, and its energy and levels aren't settled. That charge may be the lowest in mid-gap, so the energy there isn't settled. The hybrid ran only on its structures, so a level beside a charge of +2 isn't settled here either.", "As the Fermi level rises through the gap, the defect's charge seems to go from +4 to +3, then +1, then 0, then −1, then −2. (+4/+3) lies 1.60 eV above the valence-band top and 3.79 eV below the conduction-band bottom. (+3/+1) isn't settled, and came out 3.08 eV above the valence-band top and 2.31 eV below the conduction-band bottom. It takes more than one electron at once (negative U), and there the charge +2 lies 0.60 eV higher. (+1/0) lies 3.55 eV above the valence-band top and 1.84 eV below the conduction-band bottom. (0/−1) lies 3.63 eV above the valence-band top and 1.75 eV below the conduction-band bottom. (−1/−2) lies 3.90 eV above the valence-band top and 1.49 eV below the conduction-band bottom.", "Counting from the valence-band top, the study from r²SCAN's energies, in the same gap, has (+4/+3) at 1.98 eV; (+3/+1) at 2.66 eV; (+1/−1) at 3.50 eV; (−1/−2) at 3.94 eV. Not all of that study's levels are settled.", "At a charge of −2, it has 1 V at 1.75 Å, where O had 1 V at 1.70 Å. At a charge of −1, with one unpaired electron and 64% of the atoms' spin on one C, it has 1 V at 1.81 Å, where O had 1 V at 1.70 Å. At a charge of 0, it has 1 O at 1.48 Å, where O had 1 V at 1.70 Å, and lies 1.3 Å off the site, and 2 O atoms have moved 0.6 to 0.7 Å towards the defect's site. At a charge of +1, with one unpaired electron and 43% of the atoms' spin on one C, it has 1 O at 1.37 Å, where O had 1 V at 1.70 Å, and lies 1.4 Å off the site, and 2 O atoms have moved 0.6 to 0.8 Å towards the defect's site. At a charge of +3, with one unpaired electron and 92% of the atoms' spin on one V, it has 2 O at 1.29 to 1.36 Å, where O had 1 V at 1.70 Å, and lies 1.5 Å off the site, and one V atom has moved 1.3 Å away from the defect's site.", "At a charge of +4, HSE06 leaves a force of 1.0 eV/Å, net of any in the perfect cell, on an atom, so that state might gain up to some tenths of an eV by relaxing.", "At a charge of +4 at least one starting structure didn't settle, or rearranged the whole cell, and is left out.", "No charge more positive than +4 was calculated, though it may reach one, so a level may be missing. Only the nearest neighbours are listed, so longer bonds may be left out.", "The charge 0 is stable by only 0.04 eV, which is within this method's error, so it may not be stable at all. In such a compound of V, HSE06's gap may be too wide as well as too narrow, and the levels' depths err with it."]}, "run_times": {"this_property": ["Our DFT code, r²SCAN single point (13 atoms, 4×4×4 k-mesh): 16 s on 4 vCPUs (Intel Xeon Platinum 8488C).", "Our DFT code, HSE06 single point with band energies (13 atoms, 25 k-points, bands at 3 k-points): 24 s on 16 vCPUs (AMD EPYC).", "Our DFT code, r²SCAN single point with band energies (13 atoms, 108 k-points, bands at 4 k-points): 6 s on 4 vCPUs (AMD EPYC).", "Our DFT code, r²SCAN DFPT Γ-point phonons, permittivity and Born charges with their ground state (13 atoms, 4×4×4 k-mesh, 4×4×4 k-mesh for the density and further k-points of its own for the field's response): 41 s on 4 vCPUs (AMD EPYC 9R45).", "pydefect, finite-size charge corrections, 31 runs: 2 to 4 s each on 4 vCPUs, summing to 66 s.", "Its runs, timed or not, include those on the perfect crystal, and the semilocal search for the defect's structures."]}}